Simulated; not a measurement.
{"formula": "Cs2Cu2PaSe4", "space_group": "C2/m", "property": "electric field gradients and quadrupole couplings", "method": {"name": "r²SCAN+rVV10", "program": "dft", "known_error": "In our tests on 74 crystals, none a known magnet or with a U, 83 quadrupole couplings lay typically 10% from the measured ones, but small ones can be far off, and in four salts with nearly degenerate d orbitals Fe's Mössbauer splittings were mostly 1.6 to 3 times too large."}, "notes": ["The gradients are for atoms at rest. Vzz is the tensor's principal value of largest size. A coupling is the size of eQVzz/h, for the isotope's tabulated quadrupole moment Q (Stone, IAEA, INDC(NDS)-0833, 2021). A site's number counts its element's sites in the structure's order.", "Spin–orbit coupling is left out, which can move the gradients at and beside Pa. In our tests it moved some heavy elements' by next to nothing, and Bi's in Bi₂Se₃ by over half.", "The gradients are those of the magnetic state, whose order, uneven filling of the orbitals or slight distortion can give a site a gradient or an asymmetry that the structure's symmetry forbids. Where it makes a site's atoms differ, the largest is given. An NQR line leaves out the hyperfine field of that order, which would split it.", "The remaining notes are on the crystal's structure and ground state.", "Few compounds of Pa have been made, so a missing competing phase is likelier than usual.", "A partly filled 5f shell has several states in r²SCAN, and a calculation can end in one that is up to 0.1 eV per atom above the lowest, with another gap and another ranking of the magnetic orders.", "r²SCAN puts the filled 5f levels of protactinium too high and the empty ones too low, so the real gap may be much wider than r²SCAN's.", "With spin–orbit coupling a gap in r²SCAN+rVV10 is usually too narrow, so it needn't be nearer the real one than the gap without.", "r²SCAN+rVV10 can choose the wrong magnetic order, or give one to a crystal that really has none."], "caution": "Some of these results are doubtful; see the notes after them.", "structure": {"cell": {"a": 15.107, "b": 4.172, "c": 8.346, "beta": 108.11}, "sites": [["Cs", "4i", 0.1406, 0, 0.5619], ["Cu", "4i", 0.3226, 0, 0.0153], ["Pa", "2a", 0, 0, 0], ["Se", "4i", 0.1968, 0, 0.1552], ["Se", "4i", 0.4783, 0, 0.2252]], "relaxed_in": "r²SCAN+rVV10", "starting_structure": "a calculated one from the Alexandria database"}, "values": {"sites": {"Cs": {"Vzz_1e21_V_per_m2": -8.97, "asymmetry": 0.01, "isotope": "133Cs", "quadrupole_coupling_size_MHz": 0.744, "highest_NQR_line_MHz": 0.159}, "Cu": {"Vzz_1e21_V_per_m2": -1.44, "asymmetry": 0.87, "Vzz_axis": "along b", "isotope": "63Cu", "quadrupole_coupling_size_MHz": 7.67, "highest_NQR_line_MHz": 4.29}, "Pa": {"Vzz_1e21_V_per_m2": null}, "Se1": {"Vzz_1e21_V_per_m2": -9.93, "asymmetry": 0.1}, "Se2": {"Vzz_1e21_V_per_m2": 8.44, "asymmetry": 0.01}}}, "ground_state": {"method": "r²SCAN+rVV10", "program": "dft", "energy_above_hull_meV_per_atom": 0, "magnetic_order": "antiferromagnetic"}, "notes_on_the_results": {"notes": ["In 10²¹ V/m², Vzz comes out as +11.1 (asymmetry 0.79) at Pa. That isn't given as a value, since the f shell may be partly filled, and this calculation can't be relied on for which of its orbitals are filled.", "By Löwdin's projections, Cu's d orbitals hold 9.80 electrons, and dxy + dx²−y² − (dxz + dyz)/2 − dz² is −0.01, with z along the axis of Vzz. These counts move charge from anions to cations, so they compare only between sites with like neighbours, and to about 0.03 electron. A positive imbalance makes Vzz more positive, but uneven p orbitals, which aren't counted, often outweigh it.", "Where the asymmetry is near 1, Vzz's sign and axis say little.", "The remaining notes are on the crystal's structure and ground state.", "The ground state's moments on protactinium are the spins alone, without the orbital moments that spin–orbit coupling brings. The real moments on protactinium, and their order, may be quite different, or they may vanish.", "Against the structure on which the magnetic orders were first compared, the lowest one's relaxation strains the crystal by up to 2.4% and shifts atoms by up to 0.04 Å.", "The ground state's band edges weren't searched for again with spin–orbit coupling, so its gap with that may be too wide."]}, "run_times": {"this_property": ["r²SCAN+rVV10 single point with electric field gradients (18 atoms, 240 k-points, spin-polarised): 31 min on 32 vCPUs (Intel Xeon).", "r²SCAN+rVV10 single point (18 atoms, 240 k-points, spin-polarised): 28 min on 32 vCPUs (Intel Xeon).", "Together these used 32 vCPU-hours."]}}